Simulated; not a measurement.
{"formula": "Li2Pt(IO3)6", "space_group": "P3", "property": "point defect", "of": {"defect": "Pt on Li's site", "site": ["Li", "1b", "1/3", "2/3", 0.4549]}, "method": {"name": "r²SCAN supercell at one k-point, searched from several starting structures in PBEsol, relaxed in VASP, given its energies by single points in our DFT code, corrected for its size, and set against HSE06's band edges", "program": "VASP 6.6.1 for the supercells' structures, with our DFT code for their energies, our DFT code for the band edges and the permittivity, and pydefect 0.10.1 for the correction", "known_error": "This sort of defect wasn't checked systematically, but donors' levels deeper than 0.1 eV were 0.4 eV from measured ones on average, and anion vacancies' 0.6 eV; formation energies were 0.5 eV off for Schottky and Frenkel pairs, nearly all in halides, and a like calculation of neutral oxygen vacancies was 0.8 eV off. All those tests but the oxygen vacancies' had VASP's energies for the supercells, and not our DFT code's. The cells weren't relaxed again in our DFT code, which would usually change the energies only slightly. A capture's relaxation and emission peak are more sensitive to that."}, "notes": ["Where Pt has a partly filled d or f shell, its levels are less sure, since r²SCAN misplaces such a shell.", "The remaining notes are on the crystal's structure and ground state.", "In our tests on compounds of Rh, Ir, Pd, Pt or Au with oxygen or a halogen, the gap in r²SCAN was typically 30 to 50% narrower than HSE06's, which may itself be too wide."], "caution": "Some of these results are doubtful; see the notes after them.", "values": {"host_band_gap_eV": 3.54, "stable_charges": [3, 2, 1, 0], "further_charges_may_be_stable": true, "transition_levels": [{"charges": "+3/+2", "above_valence_band_eV": 1.47, "below_conduction_band_eV": 2.07}, {"charges": "+2/+1", "above_valence_band_eV": 1.56, "below_conduction_band_eV": 1.98}, {"charges": "+1/0", "above_valence_band_eV": null, "below_conduction_band_eV": null}], "formation_energy_with_fermi_level_at_valence_band_top_eV": {"+3": -2.35, "+2": -0.88, "+1": 0.68, "0": null}, "formation_energy_with_fermi_level_in_mid_gap_eV": 2.45, "growth_for_these_energies": {"chemical_potentials_from_elements_at_0_K_eV": {"Pt": -1.88, "Li": -4.15}, "in_equilibrium_with": ["solid PtO₂ from the Materials Project", "solid LiIO₃ from the Materials Project"]}, "unpaired_electrons": {"+3": 0, "+2": 1, "+1": 0}, "capture_of_a_carrier": {"charge_before": 2, "captures": "electron", "zero_phonon_line_eV": 1.98, "relaxation_energy_eV": null, "mean_phonon_energy_meV": null, "huang_rhys_factor": null, "classical_barrier_to_nonradiative_capture_eV": null, "emission_peak_if_radiative_eV": null, "emission_width_at_300_K_eV": null}}, "structure": {"cell": {"a": 9.285, "c": 5.289}, "sites": [["Li", "1a", 0, 0, 0], ["Li", "1b", "1/3", "2/3", 0.4549], ["Pt", "1c", "2/3", "1/3", 0.553], ["I", "3d", 0.0072, 0.3612, 0.9132], ["I", "3d", 0.3048, 0.3024, 0.4236], ["O", "3d", 0.057, 0.2149, 0.7768], ["O", "3d", 0.1135, 0.5337, 0.6994], ["O", "3d", 0.1717, 0.7229, 0.2343], ["O", "3d", 0.2189, 0.1233, 0.2195], ["O", "3d", 0.463, 0.2088, 0.7655], ["O", "3d", 0.5294, 0.3875, 0.3231]], "relaxed_in": "r²SCAN", "starting_structure": "a guess, made by putting other elements into another crystal's structure, and relaxing or resizing it with learned potentials"}, "ground_state": {"method": "r²SCAN", "program": "our DFT code", "energy_above_hull_meV_per_atom": 0, "magnetic_order": "none"}, "notes_on_the_results": {"notes": ["Charges from +4 to +1 were calculated, in a supercell of 81 atoms whose images lie 10.7 Å apart. There, at one mean-value k-point, away from Γ, VASP relaxed 15 defect structures with PBEsol, and then, with r²SCAN, the best at each charge that the defect held. A relaxation stops, often at its first step in the second functional, once it is predicted to gain under 4 meV more in the first or 8 meV in the second, and that gain is counted. One that runs out of steps may have up to 50 meV left. The size correction (after Kumagai and Oba) uses a static permittivity of 7.0 to 9.1 by axis. Of two sites it is on the one that is lowest at a charge of +3, by 0.25 eV in PBEsol. Its other charges were started only there, and on another site its levels may differ.", "Aligned by the mean electrostatic potential, HSE06's valence-band top lies 0.78 eV below r²SCAN's, and its conduction-band bottom 0.40 eV above r²SCAN's, whose gap is 2.35 eV with the supercell's settings. These values leave out spin–orbit coupling, which narrows the ground state's gap by 0.04 eV. Unless it is said below, a deep level stays put while those edges move, so its depth changes by that edge's shift.", "The formation energies and levels are from single points in our DFT code with r²SCAN, at the same k-point, on the structures that VASP relaxed: the perfect cell's and the defect's at charges of +3, +2 and +1. The elements' energies are our DFT code's too, as the chemical potentials are. The structures, the spins, the orbitals that decide which states count, the band masses and the relaxation that follows a capture are VASP's. So are r²SCAN's own gap and band edges above, and the energy by which the perfect crystal traps a carrier, which therefore compares only roughly with the energies here. Any other structure's energy is VASP's, plus the two codes' difference at the nearest of those charges.", "The level (+1/0) isn't settled: at a charge of 0, its electron might trap itself in so polar a crystal, and no distortion that would trap it was calculated. It isn't known whether the defect can turn negative.", "At a charge of +3, it has 6 O at 2.03 Å, where Li had 6 O at 2.16 to 2.20 Å, and lies 0.4 Å off the site. At a charge of +2, with one unpaired electron and 66% of the atoms' spin on one Pt, it has 6 O at 2.04 to 2.30 Å, where Li had 6 O at 2.16 to 2.20 Å, and lies 0.3 Å off the site. At a charge of +1, it has 4 O at 2.03 Å, where Li had 6 O at 2.16 to 2.20 Å (of which 2 O are now 2.61 to 3.15 Å away), and lies 0.3 Å off the site, and one O atom has moved 1.0 Å away from the defect's site.", "By these energies the crystal can't form from I₂ and O₂ at 1000 K and 1 bar (−1.06 eV for I and −1.10 eV for O), so the growth that needs the least of those gases is taken, whether or not it is the best.", "At a charge of +2 the defect can capture an electron from the conduction-band bottom, which frees 1.98 eV. The energy that the atoms then give to phonons is uncertain, since before they move the captured carrier may lie partly in a band, so it isn't given, and nor is what follows from it. Any error in HSE06's gap passes into these energies. Transitions within Pt's own d or f shells weren't calculated. The electron is taken from its band's edge, though by this method it first traps itself in this crystal, by 0.83 eV, which would lower the zero-phonon line by as much.", "These further numbers aren't settled. With a calculated band mass of 1.5 free-electron masses, a hydrogen-like model would bind the electron at a charge of 0 by roughly 0.3 eV, though it doesn't hold for so tight an orbit.", "These numbers aren't settled, and are only for information. With the Fermi level at the valence-band top, the formation energy came out at 3.97 eV or less at a charge of 0. A bound isn't a run's energy, but that of the next charge with a weakly bound carrier added.", "With the Fermi level less than 0.78 eV above the valence-band top its energy is below zero, so it would form until it had pushed the Fermi level back.", "The size correction reaches 1.9 eV, so the energy at a charge of +3 is less sure. The charge +2 is stable by only 0.04 eV, which is within this method's error, so it may not be stable at all. Each charge's spin was chosen at a k-point that splits degenerate levels, and in PBEsol unless another came close there, so a higher one may be the true one. Only the nearest neighbours are listed, so longer bonds may be left out. In such a compound of Pt, HSE06's gap may be too wide as well as too narrow, and the levels' depths err with it. The edges' error also passes into the formation energies of charged states, and of those with a shallow or localised carrier."]}, "run_times": {"this_property": ["Our DFT code, r²SCAN single point (27 atoms, 36 k-points): 47 s on 4 vCPUs (Intel Xeon).", "Our DFT code, HSE06 single point with band energies (27 atoms, 36 k-points, bands at 4 k-points): 3.2 min on 16 vCPUs (AMD EPYC).", "Our DFT code, r²SCAN single point with band energies (27 atoms, 48 k-points, bands at 4 k-points): 47 s on 4 vCPUs (Intel Xeon).", "Our DFT code, r²SCAN DFPT Γ-point phonons, permittivity and Born charges with their ground state (27 atoms, 36 k-points, further k-points of its own for the field's response): 3.4 min on 16 vCPUs (Intel Xeon).", "pydefect, finite-size charge corrections, 21 runs: 2 to 3 s each on 4 vCPUs, summing to 46 s.", "Our DFT code, r²SCAN single point, 4 runs (81 atoms, 1 k-point): from 39 s (charged cell) to 2.3 min (spin-polarised, charged cell) on 4 vCPUs (Intel Xeon), summing to 5.8 min.", "Its runs, timed or not, include those on the perfect crystal, and any on an element, but not those behind its hull of competing phases."]}}